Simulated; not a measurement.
{"fragment": "HCOOH", "formula": "CH2O2", "covered_by": "dmbd*, 2 in the cell, or 1.2 a nm²", "abbreviations": {"dmbd": "2,3-dimethylbutadiene, C6H10"}, "face": "Ru(10-15)", "about": "Part of a network of reactions for the thermal atomic layer deposition of Ru on itself. The slab was cut from the crystal at rev-vdW-DF2's lattice (a = 2.711, c = 4.276 Å), and is 7.2 Å thick, with its lowest 50% of atoms held. It has narrow (0001) terraces, between steps of both close-packed sorts. In rev-vdW-DF2's tests of this slab with Cl, CO and an adatom, a finer k-mesh than the energies' moved an energy of adsorption by up to 0.01 eV (0.6%), a wider cell (where the site was the same) by 0.01 eV (0.6%), and more held layers by 0.13 eV (7.0%), where the percentages are of those energies' mean size.", "method": "Plane-wave PAW DFT in our DFT code. rev-vdW-DF2 made the structures and vibrations, from starts that learned potentials proposed, and r²SCAN+rVV10, optB88-vdW and RPBE are single points on those structures. optB88-vdW is close kin to rev-vdW-DF2, so their agreement shows little. RPBE has no dispersion, so it binds large fragments too weakly, to the slab and to each other. A star marks what is adsorbed. Energies are electronic, with no zero-point energy unless they say so. PET-MAD ran with D3 dispersion. The slab is Ru100, with its lowest 50 atoms held, in a cell of 1.69 nm² by 25 Å, with a dipole correction. Its k-mesh is 2×2 shifted for structures and 2×2 shifted for energies, which are extrapolated from a Gaussian smearing of 0.2 eV. Each energy had a search for lower electronic states. rev-vdW-DF2's also tested for a magnet, and the other methods have spin only where it found one. In a bond or a structure the slab's atoms are marked (s) and the layer's (l), and z is from the slab's highest atom under the layer alone. Atoms count as bonded within 1.22 times the sum of their covalent radii plus 0.1 Å, and hollows of different stacking aren't told apart. Wavenumbers are with the slab held still, so by the reduced mass the stretch of a bond to one of its atoms is too low, by up to about half where that atom is much the lighter. The layer is held still too, so the stretch of a heavy atom's bond to one of its light atoms can be several times too low. The layer's copies are spectators, and whatever the equation names is added to them. Every structure has that same count, which stay whole on the slab but are arranged anew, and its energy is taken against the layer alone, as its own search arranged it, which needn't be the lowest way. What is added can squeeze the spectators into the rest of a small cell, which can cost more than on a wide face at this coverage. Only a metal atom that is added, bare or in a complex, may bond to spectators, and not if one of its ligands is their like. Any other bond to one counts as another species, and so as another step. Whether such a layer would form, or last at a process's temperature, isn't tested here.", "the_layer_alone_in_rev-vdW-DF2": {"copies_by_their_bonds": {"C to 1 Ru (×3); C to 2 Ru": 1, "C to 1 Ru (×2); C to 2 Ru (×2)": 1}}, "known_errors": ["Against 9 binding energies of H, O and small molecules on Ru, Rh and Ir, derived from measurements, the mean absolute error was 0.33 eV (29% of the mean size) in rev-vdW-DF2, 0.49 (43%) in r²SCAN+rVV10, 0.33 (29%) in optB88-vdW and 0.29 (25%) in RPBE. In rev-vdW-DF2, all of them were too strong. RPBE's error is mostly that of NH₃ and two alkanes, which it binds too weakly or not at all. In rev-vdW-DF2, 7 differences between them of over 0.2 eV (0.61 on average) were 25% off, and 100% had the right sign. So rev-vdW-DF2 missed our pass mark (0.2 eV and 25%, with differences under 50% off and 85% right in sign). Trends between faces are barely tested. No measured case had a halogen, a precursor or a large ligand, or was on Mo or a compound.", "That check is of clean faces. Among spectators only two values were checked, water's binding among O on Ru and CO's barrier to burning among O on Rh (with 0.44 of a layer, against the measured 0.5), and the mean absolute error was 0.18 eV (20% of the mean size) in rev-vdW-DF2, 0.33 (37%) in r²SCAN+rVV10, 0.18 (21%) in optB88-vdW and 0.27 (30%) in RPBE. These are too few for a pass.", "A lower arrangement may exist. A fragment that is no step's reactant has seldom had such a start.", "Of 161 random states and tops on covered faces, a search twice as long from another seed found one lower by over 0.1 eV for 29 (18%), by 1.12 eV at most, and only a higher one for 25. It found one for 1 of the 2 that had none.", "In 14 random cases with no spin in the narrower cells, VASP's r²SCAN+rVV10 gave the saddles' heights over their two ends within 0.008 eV of this program's on average (1.0% of their mean size), and 0.04 eV at worst."], "search": "The learned potential PET-MAD relaxed 66 starts, and then 32 changes to the lowest. Some were set aside, as it broke up (4 starts). Another learned potential relaxed the lowest again. DFT relaxed 4 of the proposed structures.", "reaction": "HCOOH(g) → HCOOH*", "its_energy_eV": {"covered": {"rev-vdW-DF2": -1.33, "r²SCAN+rVV10": -1.6, "optB88-vdW": -1.33, "RPBE": -0.48, "range": "1.12 eV, 95% of their mean size (0.27 eV without RPBE)", "signs": "agree"}, "clean": {"rev-vdW-DF2": -1.31, "r²SCAN+rVV10": -1.6, "optB88-vdW": -1.29, "RPBE": -0.52}}, "rise_from_the_clean_face_eV": {"rev-vdW-DF2": -0.02, "r²SCAN+rVV10": 0.0, "optB88-vdW": -0.04, "RPBE": 0.04, "range": "0.08 eV, of values near zero (0.04 eV without RPBE)", "signs": "differ, but only by RPBE's"}, "in_rev-vdW-DF2": {"bonded": "O to 1 Ru (×2); C to 2 Ru", "bonded_on_the_clean_face": "O to 1 Ru (×2); C to 1 Ru", "bonds_to_the_slab_Å": {"O1–Ru(s)": [2.03], "C2–Ru(s)": [2.15, 2.54], "O4–Ru(s)": [2.26]}, "own_bonds_Å": {"O1–C2": 1.32, "C2–H3": 1.1, "C2–O4": 1.44, "O4–H5": 0.98}, "bader_charge_e": -0.5, "bader_charges_e": {"O1": -1.06, "C2": 0.92, "H3": 0.08, "O4": -1.01, "H5": 0.57}, "work_function_eV": {"the_layer_alone": 4.11, "with_it": 4.07}, "wavenumbers_cm-1": "77 106 127 244 370 464 502 590 777 958 1094 1211 1297 2968 3537", "to_the_nearest_spectators_Å": ["O1–H(l) 2.49", "H3–H(l) 2.63"], "structure_Å": "O1 0.00 0.00 1.73; C2 -0.81 1.02 1.55; H3 -1.88 0.88 1.78; O4 -0.38 2.28 2.10; H5 0.59 2.21 2.25; Ru(s) 0.74 -0.03 -0.16; Ru(s) -0.59 2.33 -0.14; H(l) 1.43 -1.92 2.41; H(l) -3.30 -1.31 2.13"}, "notes": ["Some of the clean face's values are from a cell of another width."], "doubts": ["Some of these results are doubtful; see the notes after them."], "notes_on_the_results": {"doubts": ["In rev-vdW-DF2 1 of 4 starts of HCOOH* didn't stay as they were. The lowest of those became COOH* + H*, 0.30 eV below the given state, which may be short-lived.", "In rev-vdW-DF2 1 of 5 starts of HCOOH* on the clean face didn't stay as they were. The lowest of those became COOH* + H*, 0.36 eV below the given state, which may be short-lived."]}, "run_times": ["a search for a fragment's layers with the learned potential PET-MAD (180 atoms): 2,942 s on 16 vCPUs (AMD EPYC).", "anneals by molecular dynamics, and relaxations with a learned potential, and not DFT (132 atoms): 115 s on one shared H100.", "relaxations with a learned potential, and not DFT, 2 runs (132 to 137 atoms): 2 s each on one shared H100.", "rev-vdW-DF2 relaxation of a slab in our DFT code, 8 runs (132 to 137 atoms): 190 to 1,291 s each on 16 vCPUs (AMD EPYC, Intel Xeon).", "rev-vdW-DF2 single point on a slab in our DFT code, with a search for lower electronic states, 3 runs (132 to 137 atoms): 56 to 649 s each on 16 vCPUs (AMD EPYC).", "a search for a fragment's poses with the learned potential PET-MAD (105 atoms): 786 s on 16 vCPUs (AMD EPYC).", "a search for a fragment's poses among spectators with the learned potential PET-MAD (137 atoms): 549 s on 16 vCPUs (AMD EPYC).", "r²SCAN+rVV10 single point on a slab in our DFT code, with a search for lower electronic states, 2 runs (132 to 137 atoms): 333 to 345 s each on 16 vCPUs (AMD EPYC, Intel Xeon).", "optB88-vdW single point on a slab in our DFT code, with a search for lower electronic states, 2 runs (132 to 137 atoms): 97 to 128 s each on 16 vCPUs (AMD EPYC, Intel Xeon).", "RPBE single point on a slab in our DFT code, with a search for lower electronic states, 2 runs (132 to 137 atoms): 42 to 63 s each on 16 vCPUs (AMD EPYC).", "rev-vdW-DF2 force constants of an adsorbate by finite differences in our DFT code (137 atoms): 1,213 s on 16 vCPUs (AMD EPYC)."]}